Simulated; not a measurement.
{"formula": "Y2O3", "space_group": "Pnma", "property": "relaxed structure and formation energy", "method": {"name": "r²SCAN", "program": "dft", "known_error": "On oxides and halides in our tests, it missed measured formation enthalpies by 0.07 eV per atom and volumes by 1% on average. Its competing phases and elements may have used any of our builds. Put on one zero, their energies agreed within 0.13 meV per atom in nine of ten, but about one magnetic run in fifty ended in another state."}, "notes": ["A learned potential took the relaxation's first steps, and DFT finished it. No distortion of lower symmetry was looked for, except any that an order of spins or orbitals brings, so the crystal may be unstable against one.", "The hull is built from a list of measured and predicted phases of these elements, in the same method. Most of those were relaxed by a learned potential and then loosely by DFT, which in a few left the potential's cell as it was.", "In our tests the cohesive energies of 22 transition metals missed by 0.4 eV per atom on average, and a compound carries its elements' errors in proportion.", "A label such as Y1 counts that element's sites, in the structure's order.", "The formation energy is relative to hcp Y (ferromagnetic in r²SCAN, unlike the real metal; the moments lower that metal by about 40 meV per Y atom) and O₂ molecules.", "The gap in r²SCAN is typically 20 to 30% too narrow, by our tests."], "values": {"formation_energy_eV_per_atom": -3.771, "energy_above_hull_meV_per_atom": 101, "cohesive_energy_eV_per_atom": 7.12, "band_gap_eV": 3.3, "gap_is_direct": true, "least_direct_gap_eV": 3.3, "density_g_per_cm3": 5.86, "volume_Å3_per_atom": 12.8, "magnetic_order": "none", "dimensions_of_bonding": 3, "is_polar": false, "nearest_neighbours_Å": {"Y–O": 2.23}, "neighbours": {"Y1": "8 O at 2.27 to 2.67 Å", "Y2": "7 O at 2.23 to 2.60 Å", "O1": "5 Y at 2.23 to 2.67 Å", "O2": "5 Y (2 at 2.27, 1 at 2.31 and 2 at 2.50 Å)", "O3": "5 Y (2 at 2.33, 1 at 2.38 and 2 at 2.42 Å)"}, "shortest_distances_of_other_pairs_Å": {"Y–Y": 3.25}, "lowest_mixture_of_other_formulas": [{"formula": "Y7O12", "space_group": "R-3", "share_of_atoms": 0.76, "formation_energy_eV_per_atom": -3.424, "structure_is_by_analogy": true}, {"formula": "YO", "space_group": "P6_3/mmc", "share_of_atoms": 0.24, "formation_energy_eV_per_atom": -2.989, "structure_is_from": "the Materials Project"}], "energy_above_that_mixture_meV_per_atom": -451}, "measured": ["Measured on Y2O3 (Ia-3): band gap 5.6 eV (approximate value).", "Measured on Y2O3 (Ia-3): band gap 5.5 eV.", "Measured on Y2O3 (Ia-3): band gap 5.6 eV (approximate).", "Measured on Y2O3 (Ia-3): cohesive energy 6.92 eV per atom.", "Measured on Y2O3 (Ia-3): cohesive energy 7.257 eV per atom (heats of formation).", "Measured on Y2O3 (cubic, Ia-3): cohesive energy 7.27 eV per atom (atomization enthalpy at 298 K, thermochemical cycle).", "Measured on Y2O3 (cubic, Ia-3): density 5.03 g/cm³ (X-ray density).", "Measured on Y2O3 (bixbyite, Ia-3): density 5.04 g/cm³.", "Measured on Y2O3 (cubic, Ia-3): density 5.03 g/cm³ (theoretical density).", "Measured on Y2O3 (Ia-3): formation enthalpy -1905.3 kJ/mol (298 K).", "Measured on Y2O3 (Ia-3): formation enthalpy -440 kcal/mol (298 K).", "Measured on Y2O3 (Ia-3): volume 14.90 Å³/atom (295 K, diffraction).", "Measured on Y2O3 (Ia-3): volume 14.81 Å³/atom (diffraction).", "Measured on Y2O3 (Ia-3): volume 14.91 Å³/atom (diffraction)."], "structure": {"cell": {"a": 5.975, "b": 3.315, "c": 12.926}, "sites": [["Y", "4c", 0.1822, 0.25, 0.198], ["Y", "4c", 0.2594, 0.25, 0.9492], ["O", "4c", 0.0255, 0.25, 0.3916], ["O", "4c", 0.1287, 0.25, 0.7806], ["O", "4c", 0.3614, 0.25, 0.5631]], "relaxed_in": "r²SCAN", "before_relaxation": {"source": "a calculated one from the Materials Cloud three-dimensional crystals database, as copied in the data set Massive Atomic Diversity", "space_group": "Pnma", "cell": {"a": 5.933, "b": 3.296, "c": 12.805}, "sites": [["Y", "4c", 0.1798, 0.25, 0.1989], ["Y", "4c", 0.2593, 0.25, 0.9494], ["O", "4c", 0.0254, 0.25, 0.3907], ["O", "4c", 0.1288, 0.25, 0.7807], ["O", "4c", 0.3613, 0.25, 0.5633]]}}, "notes_on_the_results": {"notes": ["Through its 8 O, Y1 shares faces with 5 Y, edges with 4 Y, and corners with 9 Y. Through its 7 O, Y2 shares a face with 1 Y, edges with 10 Y, and corners with 5 Y.", "The crystal lies 101 meV per atom above another structure of this formula, a measured one (COD 1513300) in space group Ia-3. That structure has a formation energy of −3.871 eV per atom and 14.9 Å³ per atom, and is listed with 40 atoms in its primitive cell. On its own mesh of k-points, that structure's gap is 4.7 eV in r²SCAN.", "No moments survive from a start with parallel spins.", "The band gap is direct, at Γ."]}, "run_times": {"relaxation_and_ground_state": ["r²SCAN single point, 2 runs (20 atoms): 18 s (36 k-points, spin-polarised) and 23 s (160 k-points) on 4 vCPUs (Intel Xeon).", "r²SCAN relaxation (20 atoms, 36 k-points, 5 steps): 16 s on 4 vCPUs (Intel Xeon).", "r²SCAN single point with band energies (20 atoms, 36 k-points, bands at 76 k-points): 7 s on 16 vCPUs (AMD EPYC).", "r²SCAN single point with band energies (20 atoms, 36 k-points, bands at 4 k-points): 9 s on 4 vCPUs (Intel Xeon).", "Together these used 6.3 vCPU-minutes."]}}